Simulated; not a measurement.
{"material": "amorphous Sn₅₃Ga₃₈Zn₉ oxide", "family": "amorphous oxide semiconductors", "design": {"base": "Sn", "second": "Ga", "second_percent": 38, "third": "Zn", "third_percent": 9, "fourth": null, "fourth_percent": 0}, "nominal_atomic_percent": {"Ga": 13.97, "O": 63.24, "Sn": 19.49, "Zn": 3.31}, "method": "One cell of this glass, which learned potentials quenched from the melt and DFT then relaxed. One cell's values scatter about the glass's. Springs kept the hot anions from pairing. So fast a quench leaves more disorder than a real glass has, and the composition may really crystallise or unmix. VASP then calculated the cells in r²SCAN+rVV10 at one k-point, without spin. A cell counts as relaxed if no force is over 0.15 eV/Å. A learned potential proposes how the ions follow a strain or a field, and directions in which it slides are pinned. That can leave one cell's modulus a fifth too high. The moduli are Voigt's averages, an upper bound. Neighbours are counted within 1.32 times the cation's usual distance to its three nearest anions, and their means are over the cations. The mean bond length averages each kind of bond's median. The formation energy is from the elements' crystals and molecules, whose runs had their own cutoff and k-meshes, with no correction. The electrons' responses are plain r²SCAN's. ε∞ is from our DFT code, by perturbation theory on a 3×3×3 mesh, with the cells as VASP had relaxed them. The ions' part of κ is VASP's, with Born charges from a finite field at one k-point. The spectrum is VASP's, of independent electrons on a 3×3×3 mesh, with the empty bands raised by HSE06's shift. Tauc's line is fitted where α is 30,000 to 200,000 per cm, and no gap is given where it ends well below the cells' lowest transitions. The index is at 633 nm, from our DFT code's ε∞, with that spectrum's dispersion.", "check_against_measurements": {"summary": "Against measurements on dense films and bulk glasses of oxides and oxynitrides, this method's mean error, and its root-mean-square error in a change, were: density 1% low and 5% (45 cases); Young's modulus 18% low and 21% (29 cases); index 1% high and 3% (34 cases); dielectric constant κ 3% low and 37% (76 cases); Tauc gap 13% low and 23% (31 cases, and 1 with no value). Over amorphous materials of all sorts, they were 1% high and 2% for 50 bond lengths, and 1% high and 13% for 53 coordination numbers. No formation energy or thermal conductivity was compared. Those cases had ε∞ from VASP's finite field at one k-point, so the index and κ with our DFT code's ε∞ haven't been compared with measurements.", "properties": {"density": {"bar": "met", "least_change_taken_as_resolved": "12%"}, "Young's modulus": {"bar": "missed, with an error in a change of 21% (23% among films), against a bar of 11% and 64% for predicting no change", "least_change_taken_as_resolved": "26%"}, "refractive index": {"bar": "missed, with an error in a change of 4.1% among films, against a bar of 3.5% and 19% for predicting no change", "least_change_taken_as_resolved": "7%"}, "dielectric constant κ": {"bar": "missed, with an error in a change of 37% (45% among films), against a bar of 15% and 90% for predicting no change", "least_change_taken_as_resolved": "57%"}, "mean bond length": {"bar": "missed, with an error in a change of 2.7% among films, against a bar of 2% and 22% for predicting no change", "least_change_taken_as_resolved": "4%"}, "mean coordination number": {"bar": "missed, with an error in a change of 13% (15% among films), against a bar of 10% and 69% for predicting no change", "least_change_taken_as_resolved": "17%"}}}, "atoms_in_the_cell": {"Ga": 14, "O": 64, "Sn": 20, "Zn": 3}, "density_g_per_cm3": 6.209, "youngs_modulus_gpa": 134.381, "mean_coordination": 5.243, "mean_bond_length_angstrom": 2.007, "formation_energy_ev_per_atom": -1.83, "static_dielectric_constant": 13.068, "refractive_index": 2.09, "bulk_modulus_gpa": 129.29, "shear_modulus_gpa": 50.642, "electronic_dielectric_constant": 4.172, "hse06_gap_between_levels_at_gamma_ev": 2.446, "failures": [], "structure_from_the_learned_potential": {"cubic_cell_side_angstrom": 10.703, "positions_angstrom": {"Ga": [[8.029, 10.415, 10.68], [5.603, 7.892, 6.757], [7.262, 4.612, 8.483], [2.528, 1.42, 9.702], [3.17, 10.255, 6.998], [8.503, 2.757, 5.829], [5.969, 0.235, 2.21], [3.602, 3.424, 1.237], [9.446, 3.563, 2.396], [3.386, 6.697, 1.229], [4.031, 3.549, 7.658], [0.895, 10.325, 4.906], [6.923, 2.729, 3.449], [7.421, 7.312, 9.391]], "O": [[2.904, 5.885, 4.912], [2.702, 5.038, 0.938], [2.401, 8.511, 7.137], [10.613, 8.831, 5.452], [10.015, 8.318, 2.751], [7.887, 3.409, 9.791], [4.463, 3.65, 5.852], [5.932, 4.484, 3.629], [2.249, 7.938, 2.02], [1.887, 2.357, 0.549], [8.154, 4.225, 6.894], [3.075, 4.848, 8.687], [10.557, 0.35, 3.557], [10.634, 4.35, 10.691], [0.508, 3.21, 3.019], [0.674, 6.311, 4.126], [8.065, 10.402, 6.848], [5.352, 4.098, 0.688], [7.502, 6.573, 3.127], [5.09, 6.811, 2.03], [2.08, 2.748, 5.267], [8.604, 3.327, 4.119], [5.048, 9.599, 6.436], [2.285, 9.148, 4.433], [0.263, 7.433, 10.333], [9.959, 8.969, 8.077], [0.53, 1.257, 9.056], [7.148, 9.352, 1.944], [4.956, 8.262, 8.562], [2.649, 2.414, 8.08], [6.835, 1.995, 5.615], [1.401, 0.38, 6.526], [9.849, 1.66, 6.513], [1.547, 10.331, 1.287], [8.79, 5.972, 8.756], [3.243, 3.633, 3.132], [7.776, 6.556, 0.447], [6.693, 0.899, 0.554], [8.701, 0.942, 9.415], [4.965, 9.726, 3.442], [2.584, 0.865, 3.296], [4.503, 10.064, 0.984], [7.577, 0.889, 3.139], [7.932, 8.918, 4.458], [4.801, 6.179, 6.959], [9.542, 10.025, 0.952], [5.255, 1.837, 3.049], [4.157, 1.063, 6.148], [6.15, 5.912, 9.271], [0.784, 6.524, 7.216], [0.151, 4.154, 5.758], [7.318, 7.733, 7.427], [4.144, 2.08, 10.58], [9.068, 6.594, 5.651], [7.628, 3.574, 1.824], [9.827, 2.027, 1.222], [5.71, 3.418, 8.382], [7.012, 9.106, 9.894], [5.835, 0.718, 8.716], [10.641, 3.689, 8.255], [3.255, 7.404, 10.261], [5.528, 7.306, 4.919], [9.75, 5.383, 2.175], [3.196, 10.515, 8.942]], "Sn": [[4.862, 5.412, 5.023], [8.77, 8.524, 6.318], [6.072, 2.483, 10.174], [9.429, 6.61, 3.657], [0.916, 1.46, 2.085], [0.441, 8.663, 1.123], [9.89, 5.317, 7.126], [6.63, 5.341, 1.701], [9.837, 2.668, 9.965], [9.805, 0.216, 7.937], [3.824, 2.135, 4.456], [3.135, 9.705, 2.575], [6.145, 0.534, 6.721], [1.551, 4.432, 4.205], [0.975, 2.516, 6.917], [4.25, 6.422, 8.9], [8.833, 10.064, 2.964], [4.996, 9.845, 9.755], [6.249, 8.134, 3.271], [1.619, 7.473, 5.55]], "Zn": [[9.587, 5.937, 0.149], [1.654, 4.657, 10.027], [0.941, 7.973, 8.528]]}}, "structure_relaxed_by_dft": {"cubic_cell_side_angstrom": 10.692, "positions_angstrom": {"Ga": [[8.033, 10.411, 10.683], [5.599, 7.885, 6.753], [7.248, 4.617, 8.474], [2.521, 1.41, 9.696], [3.178, 10.242, 6.995], [8.523, 2.756, 5.811], [5.961, 0.243, 2.211], [3.589, 3.407, 1.238], [9.434, 3.56, 2.376], [3.369, 6.69, 1.208], [4.025, 3.536, 7.635], [0.908, 10.323, 4.898], [6.912, 2.736, 3.449], [7.403, 7.312, 9.387]], "O": [[2.898, 5.872, 4.923], [2.688, 5.025, 0.936], [2.431, 8.477, 7.142], [10.606, 8.825, 5.451], [9.999, 8.305, 2.764], [7.885, 3.408, 9.78], [4.48, 3.644, 5.832], [5.918, 4.49, 3.61], [2.247, 7.929, 2.026], [1.892, 2.347, 0.562], [8.144, 4.217, 6.885], [3.059, 4.844, 8.654], [10.541, 0.353, 3.556], [10.622, 4.341, 10.677], [0.507, 3.201, 3.016], [0.672, 6.306, 4.124], [8.058, 10.39, 6.85], [5.331, 4.104, 0.68], [7.489, 6.566, 3.124], [5.083, 6.828, 1.994], [2.085, 2.764, 5.279], [8.604, 3.357, 4.107], [5.045, 9.594, 6.434], [2.292, 9.126, 4.43], [0.237, 7.434, 10.329], [9.97, 8.946, 8.073], [0.536, 1.235, 9.059], [7.151, 9.344, 1.934], [4.962, 8.255, 8.582], [2.641, 2.41, 8.08], [6.844, 1.996, 5.588], [1.424, 0.377, 6.521], [9.852, 1.632, 6.499], [1.545, 10.316, 1.292], [8.778, 5.968, 8.751], [3.229, 3.64, 3.134], [7.762, 6.555, 0.45], [6.672, 0.895, 0.545], [8.691, 0.946, 9.401], [4.967, 9.726, 3.45], [2.57, 0.857, 3.316], [4.493, 10.03, 0.987], [7.578, 0.9, 3.132], [7.913, 8.918, 4.463], [4.816, 6.157, 6.95], [9.551, 10.019, 0.961], [5.235, 1.846, 3.027], [4.161, 1.077, 6.147], [6.122, 5.91, 9.279], [0.782, 6.513, 7.211], [0.13, 4.139, 5.748], [7.315, 7.724, 7.422], [4.148, 2.061, 10.569], [9.052, 6.584, 5.65], [7.607, 3.567, 1.806], [9.812, 2.015, 1.213], [5.704, 3.416, 8.371], [7.018, 9.109, 9.879], [5.844, 0.735, 8.698], [10.622, 3.666, 8.239], [3.146, 7.371, 10.208], [5.503, 7.311, 4.902], [9.75, 5.384, 2.164], [3.205, 10.5, 8.936]], "Sn": [[4.855, 5.413, 5.01], [8.767, 8.514, 6.315], [6.068, 2.498, 10.17], [9.414, 6.591, 3.66], [0.91, 1.454, 2.084], [0.439, 8.644, 1.142], [9.877, 5.31, 7.122], [6.618, 5.341, 1.688], [9.827, 2.662, 9.95], [9.798, 0.199, 7.938], [3.817, 2.138, 4.452], [3.137, 9.695, 2.577], [6.145, 0.547, 6.708], [1.535, 4.427, 4.201], [0.978, 2.498, 6.911], [4.224, 6.422, 8.879], [8.823, 10.053, 2.974], [5.015, 9.866, 9.746], [6.245, 8.131, 3.26], [1.619, 7.465, 5.551]], "Zn": [[9.571, 5.93, 0.134], [1.65, 4.674, 10.005], [0.995, 7.94, 8.553]]}}, "run_times": ["r²SCAN response to a field in our DFT code, 4 runs (98 to 101 atoms): 26 to 28 s each on one H100."]}